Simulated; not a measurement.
{"formula": "Sc2GeTe4", "space_group": "C2/m", "property": "point defect", "of": {"defect": "Ge on Te's site", "site": ["Te", "4i", 0.3653, 0, 0.0242]}, "method": {"name": "r²SCAN+rVV10 supercell at one k-point, searched from several starting structures in PBEsol, corrected for its size, and set against HSE06's band edges", "program": "VASP 6.6.1, with our DFT code for the band edges and the permittivity, and pydefect 0.10.1 for the correction"}, "notes": ["Charges from +2 to −2 were calculated, in a supercell of 56 atoms whose images lie 11.0 Å apart. There, at one mean-value k-point, away from Γ, VASP relaxed 17 defect structures with PBEsol, and then, with r²SCAN+rVV10, the best at each charge that the defect held. A relaxation stops, often at its first step in the second functional, once it is predicted to gain under 4 meV more in the first or 8 meV in the second, and that gain is counted. One that runs out of steps may have up to 50 meV left. The size correction (after Kumagai and Oba) uses a static permittivity of 24 to 72 by axis. Of two sites it is on the one that is lowest at a charge of −2, by 0.61 eV in PBEsol. Its other charges were started only there, and on another site its levels may differ.", "The remaining notes are on the crystal's structure and ground state.", "With spin–orbit coupling a gap in r²SCAN+rVV10 is usually too narrow, so it needn't be nearer the real one than the gap without."], "caution": "Some of these results are doubtful; see the notes after them.", "values": {"host_band_gap_eV": 0.8, "stable_charges": [2, 0, -1, -2], "further_charges_may_be_stable": true, "transition_levels": [{"charges": "+2/0", "above_valence_band_eV": 0.07, "below_conduction_band_eV": 0.73}, {"charges": "0/-1", "above_valence_band_eV": 0.11, "below_conduction_band_eV": 0.69, "kind": "probably a shallow acceptor"}, {"charges": "-1/-2", "above_valence_band_eV": 0.12, "below_conduction_band_eV": 0.68}], "formation_energy_with_fermi_level_at_valence_band_top_eV": {"+2": 2.41, "+1": 2.5, "0": 2.54, "-1": 2.65, "-2": 2.77}, "formation_energy_with_fermi_level_in_mid_gap_eV": 1.97, "growth_for_these_energies": {"favours_the_defect": "most", "chemical_potentials_from_elements_at_0_K_eV": {"Ge": 0.0, "Te": -0.14}, "in_equilibrium_with": ["the phases into which the crystal would decompose, in its place", "elemental Ge", "solid GeTe from Alexandria"]}, "opposite_growth": {"chemical_potentials_from_elements_at_0_K_eV": {"Ge": -0.14, "Te": 0.0}, "in_equilibrium_with": ["the phases into which the crystal would decompose, in its place", "elemental Te", "solid GeTe from Alexandria"], "adds_to_formation_energy_eV": 0.28}, "unpaired_electrons": {"+2": 0, "0": null, "-1": 1, "-2": 0}}, "structure": {"cell": {"a": 15.418, "b": 4.139, "c": 7.21, "beta": 116.27}, "sites": [["Sc", "4i", 0.2596, 0, 0.2782], ["Ge", "2a", 0, 0, 0], ["Te", "4i", 0.1211, 0, 0.4554], ["Te", "4i", 0.3653, 0, 0.0242]], "relaxed_in": "r²SCAN+rVV10", "starting_structure": "a calculated one from the Alexandria database"}, "ground_state": {"method": "r²SCAN+rVV10", "program": "our DFT code", "energy_above_hull_meV_per_atom": 52, "magnetic_order": "none"}, "notes_on_the_results": {"notes": ["Aligned by the mean electrostatic potential, HSE06's valence-band top lies 0.12 eV below r²SCAN+rVV10's, and its conduction-band bottom 0.21 eV above r²SCAN+rVV10's, whose gap is 0.47 eV with the supercell's settings. These values leave out spin–orbit coupling, which narrows the ground state's gap by 0.12 eV. Unless it is said below, a deep level stays put while those edges move, so its depth changes by that edge's shift.", "The level (+2/0) takes more than one electron at once, but there the charge +1 lies 0.02 eV higher, so near that a negative U isn't shown. At a charge of 0 and −1 the hole has a wide orbital made of the band's own states, so that hole's energy is counted from the valence-band top, and moves with it from r²SCAN to HSE06.", "At a charge of −2, it has 2 Ge at 2.56 Å and 3 Sc at 2.75 to 2.85 Å, where Te had 3 Sc at 2.94 to 3.00 Å and 2 Ge at 2.99 Å. At a charge of −1, with one unpaired electron and 40% of the atoms' spin on three Ge and two Te, it has 2 Ge at 2.59 Å and 3 Sc at 2.77 to 2.87 Å, where Te had 3 Sc at 2.94 to 3.00 Å and 2 Ge at 2.99 Å. At a charge of 0, with two unpaired electrons, it has 2 Ge at 2.65 Å and 3 Sc at 2.94 Å, where Te had 3 Sc at 2.94 to 3.00 Å and 2 Ge at 2.99 Å. At a charge of +2, it has 3 Sc at 2.63 to 3.00 Å and 2 Te at 2.84 to 2.87 Å, where Te had 3 Sc at 2.94 to 3.00 Å and 2 Ge at 2.99 Å (of which 2 Ge are now 3.92 to 4.00 Å away), and lies 1.1 Å off the site.", "These energies put the crystal 52 meV per atom above its competing phases of other formulas, so it is taken as level with them, which narrows the chemical potentials' range or fixes them.", "The spin isn't settled, since with no unpaired electrons the charge of 0 lies only about 0.05 eV higher than with two. That near the valence-band top, and at so high a charge, (+2/0) may not lie in the gap at all, given the error of the correction for the cell's size.", "No growth is in equilibrium with so unstable a crystal. Its own atoms' chemical potentials are on average 0.05 eV higher than those that are used, and one element's may be many times that, which would shift the formation energies, but not the levels.", "The level (0/−1) is probably shallow, since nearly all of its depth is the correction for the cell's size. The charge −1 is stable by only 0.01 eV, which is within this method's error, so it may not be stable at all. Each charge's spin was chosen at a k-point that splits degenerate levels, and in PBEsol unless another came close there, so a higher one may be the true one. Only the nearest neighbours are listed, so longer bonds may be left out.", "The remaining notes are on the crystal's structure and ground state.", "In r²SCAN+rVV10, a gap as narrow as this crystal's is often half the real one, or less."], "on_the_method": {"known_error": "This sort of defect wasn't checked systematically, but donors' levels deeper than 0.1 eV were 0.4 eV from measured ones on average, and anion vacancies' 0.6 eV; formation energies were 0.5 eV off for Schottky and Frenkel pairs, nearly all in halides, and a like calculation of neutral oxygen vacancies was 0.8 eV off."}}, "run_times": {"this_property": ["Our DFT code, r²SCAN single point, 2 runs (7 atoms): 8 s (48 k-points) and 14 s (200 k-points) on 4 vCPUs.", "Our DFT code, r²SCAN single point with band energies, 3 runs (7 atoms, 135 k-points): from 15 s (bands at 205 k-points) to 39 s (bands at 52 k-points) on 4 vCPUs, summing to 74 s.", "Our DFT code, HSE06 single point with band energies (7 atoms, 80 k-points, bands at 5 k-points): 1.9 min on 16 vCPUs (AMD EPYC).", "Our DFT code, r²SCAN single point with band energies (7 atoms, 108 k-points, bands at 4 k-points): 11 s on 4 vCPUs (AMD EPYC).", "Our DFT code, r²SCAN DFPT Γ-point phonons, permittivity and Born charges with their ground state (7 atoms, 135 k-points, 525-point k-mesh for the density and further k-points of its own for the field's response): 1.7 min on 16 vCPUs (Intel Xeon).", "pydefect, finite-size charge corrections, 16 runs: 2 to 4 s each on 4 vCPUs (AMD EPYC), summing to 39 s.", "Its runs, timed or not, include those on the perfect crystal, and any on an element, but not those behind its hull of competing phases."]}}